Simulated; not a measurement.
{"title": "SiH₃Cl(g) → SiH₂Cl* + H*, at neighbouring atoms of two dimers in one row (bare Ge and bare Ge) on Ge(001)-2×1", "sort": "dissociative adsorption", "process": "epitaxy on Ge from the vapour, or its doping, pretreatment or contamination", "equation": "SiH₃Cl(g) → SiH₂Cl* + H*", "surface": "Ge(001)-2×1: rows of dimers, eight to a cell. It is clean. The site is neighbouring atoms of two dimers in one row (Ge and Ge), which are bare. In the equation, * marks a group on the surface.", "molecules": ["chlorosilane"], "series": [{"series": "dissociative adsorption, as the reaction changes (crystal: Ge; face: (001)-2×1; cover of the other sites: none; at neighbouring atoms of two dimers in one row (bare Ge and bare Ge))", "what_changes": "the reaction", "here": "SiH₃Cl(g) → SiH₂Cl* + H*"}, {"series": "dissociative adsorption, as the crystal changes (reaction: SiH₃Cl(g) → SiH₂Cl* + H*; face: (001)-2×1; cover of the other sites: none; site: neighbouring atoms of two dimers in one row)", "what_changes": "the crystal", "here": "Ge, at neighbouring atoms of two dimers in one row (bare Ge and bare Ge)"}, {"series": "dissociative adsorption, as the site changes (reaction: SiH₃Cl(g) → SiH₂Cl* + H*; crystal: Ge; face: (001)-2×1; cover of the other sites: none)", "what_changes": "the site", "here": "at neighbouring atoms of two dimers in one row (bare Ge and bare Ge)"}, {"series": "dissociative adsorption, as the site's atoms change (reaction: SiH₃Cl(g) → SiH₂Cl* + H*; crystal: Ge; face: (001)-2×1; cover of the other sites: none; site: neighbouring atoms of two dimers in one row)", "what_changes": "the site's atoms", "here": "at neighbouring atoms of two dimers in one row (bare Ge and bare Ge)"}], "method": {"slab": "The slab has 7 atomic layers, and was built at the bulk's r²SCAN+rVV10 lattice constants. Its lowest two layers are held, as is the underside's ending of H. The top's reconstruction and cover were chosen, and weren't tested against others. For this record DFT relaxed all but the 64 held atoms of the slab's 144 (Ge₁₁₂H₃₂), in a periodic cell of 16.00 by 16.00 Å at 90° (2.56 nm²) that is 25 Å high.", "dft": "Plane-wave PAW DFT in our DFT code, with a cutoff of 510 eV (around which the plane waves fade out), the single k-point (0.25, 0.25), Gaussian smearing of 0.02 eV and a dipole correction. Each gas is one molecule in a box, at the same cutoff. Structures were converged on r²SCAN+rVV10's own forces, to 0.03 eV/Å unless a doubt says otherwise, by our optimiser, in which a learned potential only chooses the next point. Each energy is then a single point with a search for lower electronic states, magnetic ones included. The values in HSE06-D3(BJ), rev-vdW-DF2 and RPBE are such single points on r²SCAN+rVV10's structures, and not those methods' own minima or saddles. RPBE has no dispersion term, so can put a state that dispersion binds, as it does a large adsorbed molecule, far too high.", "search": "Paths were searched with the potential PET-MAD (PET-MAD-S 1.6, learned from r²SCAN without spin), with D3(BJ) added. From 2 choices of reacting atoms it relaxed 112 poses with the bonds half made, tried to climb from 21 of them to saddles, and drove the bonds from 10 other starts, and found 6 paths, repeats included. 4 of the lowest paths were then tried in DFT. The record gives one that runs downhill from the gas if there is one, and otherwise the lowest, preferring those without side reactions. Each saddle has a negative curvature in DFT, and was followed down on both sides. A lower path, or another reaction altogether, may exist. Any barrier between the gas and the path's start wasn't searched for in DFT.", "zero_point_terms": "They are harmonic, from the vibrations of 12 atoms at and around the reacting bonds, with all the others held. Each is for r²SCAN+rVV10's own states, and needn't suit a method whose value is between others.", "warnings": "The optimiser's points go through the program's interface for dynamics, which can warn of a trajectory's energy whenever the search jumps to an unrelated structure. A real change of electronic state at a given structure shows against its single point, and is then listed as a doubt."}, "known_errors": ["This sort of step missed our check against measurements. Against 3 measured activation energies of hydrides' and HCl's sticking on Si(001) and Ge(001), with zero-point terms added and the lowest of our mechanisms for each, r²SCAN+rVV10 was off by 0.33 eV on average (98% of their mean size), and too low in each. On the same structures the error was 0.26 eV (77%) in HSE06-D3(BJ), 0.21 eV (62%) in rev-vdW-DF2, 0.19 eV (57%) in RPBE. An apparent activation energy of sticking is only a rough measure of the saddle's energy from the gas.", "In 94 random steps of this kind, a second search with two to four times the tries found a path more than 0.1 eV lower, or one with no barrier, in 6, where barriers averaged 1.0 eV. Six slower ones hadn't ended, and neither search can find a mechanism that wasn't among its routes.", "On our structures, mostly of non-metals, VASP's single points repeated 133 of r²SCAN+rVV10's barriers to 0.008 eV on average (1% of their mean size), and 159 reaction energies to 0.012 eV (1%). A finer k-mesh moved such values by under 0.01 eV on average (under 1%), and by 0.17 eV at most.", "Energies are electronic ones, extrapolated to no smearing, with no zero-point, thermal or entropy terms and no spin–orbit coupling. They hold for this slab and coverage, and the slab's size wasn't varied for this case."], "reacting_bonds": {"site_and_mechanism": "SiH₂Cl goes to a surface Ge atom and H to the other", "bonds_to_form": ["Si145–Ge15", "H147–Ge11"], "bonds_to_break": ["Si145–H147"]}, "outcome": "One saddle was found on the path.", "values": [{"quantity": "barrier", "definition": "The energy of the saddle less that of the path's start.", "eV": {"r²SCAN+rVV10": 0.48, "HSE06-D3(BJ)": 0.61, "rev-vdW-DF2": 0.51, "RPBE": 0.36}, "agreement": "The slab's 3 methods with dispersion span 0.13 eV, or 27% of r²SCAN+rVV10's value.", "zero_point_term_to_add_eV": {"r²SCAN+rVV10": -0.05}}, {"quantity": "saddle's energy from the gas", "definition": "The energy of the saddle less that of the reactants apart. It's negative where the saddle lies below the gas's level.", "eV": {"r²SCAN+rVV10": 0.09, "HSE06-D3(BJ)": 0.07, "rev-vdW-DF2": 0.18, "RPBE": 0.61}, "agreement": "The slab's 3 methods with dispersion agree on the sign, and span 0.11 eV. RPBE, without dispersion, has the same sign as r²SCAN+rVV10.", "zero_point_term_to_add_eV": {"r²SCAN+rVV10": -0.04}}, {"quantity": "reverse barrier", "definition": "The energy of the saddle less that of the path's end.", "eV": {"r²SCAN+rVV10": 1.47, "HSE06-D3(BJ)": 1.51, "rev-vdW-DF2": 1.22, "RPBE": 1.2}, "agreement": "The slab's 3 methods with dispersion span 0.29 eV, or 20% of r²SCAN+rVV10's value.", "zero_point_term_to_add_eV": {"r²SCAN+rVV10": -0.06}}, {"quantity": "largest rise", "definition": "Each method's own largest rise from one state to a later one, between the reactants and the products, among the states that it calculated. In r²SCAN+rVV10 it's from the path's start to the saddle.", "eV": {"r²SCAN+rVV10": 0.48, "HSE06-D3(BJ)": 0.61, "rev-vdW-DF2": 0.51, "RPBE": 0.61}, "agreement": "The slab's 3 methods with dispersion span 0.13 eV, or 27% of r²SCAN+rVV10's value.", "zero_point_term_to_add_eV": {"r²SCAN+rVV10": -0.05}}, {"quantity": "adsorption energy", "definition": "The energy of the path's start less that of the reactants apart. It's negative where the gas binds, before it reacts. Only places near the reacting sites were searched.", "eV": {"r²SCAN+rVV10": -0.4, "HSE06-D3(BJ)": -0.54, "rev-vdW-DF2": -0.33, "RPBE": 0.26}, "agreement": "The slab's 3 methods with dispersion agree on the sign, and span 0.21 eV, or 53% of r²SCAN+rVV10's value. RPBE, without dispersion, has the opposite sign to r²SCAN+rVV10.", "zero_point_term_to_add_eV": {"r²SCAN+rVV10": 0.01}}, {"quantity": "reaction energy", "definition": "The energy of the path's end less that of the reactants apart. It's negative where the step releases energy. The product is the minimum in which this path ends, and may not be the lowest.", "eV": {"r²SCAN+rVV10": -1.38, "HSE06-D3(BJ)": -1.43, "rev-vdW-DF2": -1.04, "RPBE": -0.59}, "agreement": "The slab's 3 methods with dispersion agree on the sign, and span 0.39 eV, or 28% of r²SCAN+rVV10's value. RPBE, without dispersion, has the same sign as r²SCAN+rVV10.", "zero_point_term_to_add_eV": {"r²SCAN+rVV10": 0.02}}, {"quantity": "reaction energy to the lowest product found", "definition": "The same equation's energy, to the lowest product of a separate search over sites and conformers, which a learned potential proposed and DFT relaxed. No path to that product was calculated. This case's series take this value. Its route or site, before it relaxed: SiH₂Cl goes to a surface Ge atom and H to the other. In it Ge11 is bonded to H147, Ge27, Ge23 and Ge12; Ge15 is bonded to Si145, Ge31, Ge27 and Ge16; Si145 is bonded to H149, H148, Cl146 and Ge15; H147 is bonded to Ge11.", "eV": {"r²SCAN+rVV10": -1.44, "HSE06-D3(BJ)": -1.5, "rev-vdW-DF2": -1.09, "RPBE": -0.58}, "agreement": "The slab's 3 methods with dispersion agree on the sign, and span 0.41 eV, or 28% of r²SCAN+rVV10's value. RPBE, without dispersion, has the same sign as r²SCAN+rVV10."}], "rate_constants": {"about": "log₁₀ of rates in s⁻¹ over one saddle at one site, by harmonic transition-state theory. Each takes its method's energies, and r²SCAN+rVV10's quantum vibrations of the atoms that the zero-point terms cover, with those under 50 cm⁻¹ raised to that. The spread is that of the methods with dispersion. It isn't the whole error, since tunnelling, other paths, anharmonic motion and the other atoms' entropy are left out. None is given where a barrier is too low for the theory, or from a molecule that the method binds by under 3kT. They haven't been checked against measurements, and aren't rates of growth or etching.", "tables": [{"of": "From the gas over the saddle. It's for a free site and an ideal gas at 1 Torr, and holds while adsorbed molecules mostly desorb again. None is given where they would mostly fill the site.", "rates": [{"celsius": 300, "log10_per_second": {"r²SCAN+rVV10": 0.5, "HSE06-D3(BJ)": 0.6, "rev-vdW-DF2": -0.3, "RPBE": -4.1}, "spread_in_decades": 0.9}, {"celsius": 400, "log10_per_second": {"r²SCAN+rVV10": 0.7, "HSE06-D3(BJ)": 0.8, "rev-vdW-DF2": 0.0, "RPBE": -3.2}, "spread_in_decades": 0.8}, {"celsius": 500, "log10_per_second": {"r²SCAN+rVV10": 0.8, "HSE06-D3(BJ)": 0.9, "rev-vdW-DF2": 0.2, "RPBE": -2.6}, "spread_in_decades": 0.7}]}, {"of": "From the path's start over the saddle. The molecule can desorb instead, so this doesn't rank gases by how readily they react.", "rates": [{"celsius": 300, "log10_per_second": {"r²SCAN+rVV10": 7.7, "HSE06-D3(BJ)": 6.6, "rev-vdW-DF2": 7.5, "RPBE": null}, "spread_in_decades": 1.1}, {"celsius": 400, "log10_per_second": {"r²SCAN+rVV10": 8.3, "HSE06-D3(BJ)": 7.3, "rev-vdW-DF2": 8.1, "RPBE": null}, "spread_in_decades": 1.0}, {"celsius": 500, "log10_per_second": {"r²SCAN+rVV10": 8.7, "HSE06-D3(BJ)": 7.9, "rev-vdW-DF2": 8.6, "RPBE": null}, "spread_in_decades": 0.8}]}, {"of": "Backwards from the path's end over the saddle.", "rates": [{"celsius": 300, "log10_per_second": {"r²SCAN+rVV10": 0.1, "HSE06-D3(BJ)": -0.3, "rev-vdW-DF2": 2.3, "RPBE": 2.4}, "spread_in_decades": 2.6}, {"celsius": 400, "log10_per_second": {"r²SCAN+rVV10": 1.9, "HSE06-D3(BJ)": 1.6, "rev-vdW-DF2": 3.8, "RPBE": 3.9}, "spread_in_decades": 2.2}, {"celsius": 500, "log10_per_second": {"r²SCAN+rVV10": 3.3, "HSE06-D3(BJ)": 3.1, "rev-vdW-DF2": 5.0, "RPBE": 5.1}, "spread_in_decades": 1.9}]}]}, "notes": ["HSE06-D3(BJ)'s values are less sure, since the program warned of the path's start (dispersion reference change)."], "states": {"about": "All of these are r²SCAN+rVV10's, unless a key names another method. An atom's number is its place in the cell, and a bonded neighbour is any atom within about 1.3 times the sum of the covalent radii, which at a saddle can be a mere contact. Energies count from the surface before the step, with any arriving gas far away. An imaginary wavenumber is from DFT's curvature along a direction that the optimiser's model gave, so its size is a lower limit. Stiff vibrations are the harmonic ones above 1300 cm⁻¹, of the atoms around the reacting bonds alone. Bader's charges are left out where their basins were doubtful, and on a slab with covalent bonds between like atoms, where their signs can mislead. Löwdin's are on another scale, and are too positive by the electrons that their orbitals miss, as their mean shows. A slab's gap and edges are those of the whole thin slab at its k-points, surface states and underside included, so they aren't the material's own. Those points omit Γ, so they can overstate even the slab's gap, and serve only to compare states. Where a molecule has no bound empty level, its LUMO is a state of its box. The dipole is the whole cell's, and is positive where its positive end is on top.", "in_order": [{"state": "the surface before the step", "is": "a minimum", "bonded_neighbours_Å": {"Ge11": "Ge27 2.44, Ge23 2.44, Ge12 2.53", "Ge15": "Ge27 2.53, Ge31 2.53, Ge16 2.53"}, "loewdin_charges_e": {"Ge11": 0.2, "Ge15": -0.09, "mean of all atoms": 0.03}, "gap_eV": {"r²SCAN+rVV10": 0.72, "HSE06-D3(BJ)": 1.07}, "band_edges_from_the_vacuum_eV": {"r²SCAN+rVV10": {"highest_filled": -5.14, "lowest_empty": -4.41}, "HSE06-D3(BJ)": {"highest_filled": -5.23, "lowest_empty": -4.15}}, "dipole_e_Å": -0.1}, {"state": "the arriving gas", "is": "a molecule of SiH₃Cl", "lengths_Å": {"Si145–H147": 1.48}, "stiff_vibrations_per_cm": [2246, 2255, 2256], "bonded_neighbours_Å": {"Si145": "H148 1.48, H147 1.48, H149 1.48, Cl146 2.05", "H147": "Si145 1.48"}, "loewdin_charges_e": {"Si145": 0.8, "H147": -0.08, "mean of all atoms": 0.06}, "homo_lumo_gap_eV": {"r²SCAN+rVV10": 7.31, "HSE06-D3(BJ)": 7.88}}, {"state": "the path's start", "is": "a minimum", "energy_eV": -0.4, "lengths_Å": {"Si145–Ge15": 4.48, "H147–Ge11": 2.07, "Si145–H147": 1.52}, "stiff_vibrations_per_cm": [1966, 2247, 2266], "bonded_neighbours_Å": {"Ge11": "Ge27 2.46, Ge23 2.46, Ge12 2.56", "Ge15": "Ge27 2.52, Ge16 2.53, Ge31 2.53", "Si145": "H148 1.48, H149 1.48, H147 1.52, Cl146 2.04", "H147": "Si145 1.52"}, "loewdin_charges_e": {"Ge11": 0.18, "Ge15": -0.13, "Si145": 0.83, "H147": -0.09, "mean of all atoms": 0.03}, "gap_eV": {"r²SCAN+rVV10": 0.74, "HSE06-D3(BJ)": 1.09}, "dipole_e_Å": 0.09}, {"state": "the saddle", "is": "a saddle", "energy_eV": 0.09, "lengths_Å": {"Si145–Ge15": 2.67, "H147–Ge11": 1.81, "Si145–H147": 1.7}, "angles_deg": {"H147–Si145–Ge15": 76, "Si145–H147–Ge11": 162}, "imaginary_wavenumber_per_cm": 116, "stiff_vibrations_per_cm": [2170, 2188], "bonded_neighbours_Å": {"Ge11": "H147 1.81, Ge27 2.43, Ge23 2.51, Ge12 2.58", "Ge15": "Ge27 2.44, Ge16 2.51, Ge31 2.52, Si145 2.67", "Si145": "H149 1.48, H148 1.49, H147 1.70, Cl146 2.11, Ge15 2.67", "H147": "Si145 1.70, Ge11 1.81"}, "loewdin_charges_e": {"Ge11": 0.15, "Ge15": -0.05, "Si145": 0.66, "H147": -0.09, "mean of all atoms": 0.03}, "gap_eV": {"r²SCAN+rVV10": 0.76, "HSE06-D3(BJ)": 1.11}, "dipole_e_Å": -0.43}, {"state": "the path's end", "is": "a minimum", "energy_eV": -1.38, "lengths_Å": {"Si145–Ge15": 2.37, "H147–Ge11": 1.54, "Si145–H147": 4.0}, "stiff_vibrations_per_cm": [2024, 2210, 2223], "bonded_neighbours_Å": {"Ge11": "H147 1.54, Ge27 2.46, Ge23 2.46, Ge12 2.58", "Ge15": "Si145 2.37, Ge31 2.45, Ge27 2.46, Ge16 2.50", "Si145": "H149 1.48, H148 1.48, Cl146 2.07, Ge15 2.37", "H147": "Ge11 1.54"}, "loewdin_charges_e": {"Ge11": 0.07, "Ge15": -0.05, "Si145": 0.67, "H147": -0.03, "mean of all atoms": 0.03}, "gap_eV": {"r²SCAN+rVV10": 0.74, "HSE06-D3(BJ)": 1.08}, "dipole_e_Å": -0.14}]}, "structures": {"about": "Positions in Å of the reacting groups and the atoms that hold them, with the vacuum along +z. The slab is periodic in its plane, so two bonded atoms may be printed a cell apart. The minima and saddles are r²SCAN+rVV10's.", "the path's start": "Ge11 8.98 8.00 14.97; Ge12 11.41 8.00 15.75; Ge15 8.62 11.97 15.73; Ge16 11.01 11.99 14.91; Ge23 8.09 5.86 14.13; Ge27 8.11 10.12 14.09; Ge31 8.09 13.86 14.14; Si145 6.92 8.24 17.53; Cl146 6.16 6.35 17.62; H147 8.31 8.12 16.93; H148 6.10 9.09 16.66; H149 7.08 8.79 18.89", "the saddle": "Ge11 8.90 8.15 15.16; Ge12 11.41 8.05 15.78; Ge15 8.66 11.79 15.42; Ge16 11.11 11.96 14.89; Ge23 8.08 5.96 14.24; Ge27 8.13 10.02 13.82; Ge31 8.04 13.89 14.19; Si145 7.64 10.42 17.46; Cl146 7.70 8.98 19.00; H147 8.44 9.24 16.54; H148 6.30 10.34 16.82; H149 7.74 11.62 18.33", "the path's end": "Ge11 8.81 7.98 15.38; Ge12 11.35 8.00 15.80; Ge15 8.72 12.00 15.24; Ge16 11.20 11.99 14.87; Ge23 8.12 5.96 14.15; Ge27 8.09 9.93 14.08; Ge31 8.05 14.02 14.04; Si145 8.38 11.92 17.59; Cl146 9.88 10.73 18.35; H147 8.08 8.03 16.75; H148 7.08 11.30 17.94; H149 8.47 13.26 18.22"}, "run_times": ["relaxations with the learned potential PET-MAD and D3(BJ) (144 atoms): 27 s on 8 vCPUs (AMD EPYC).", "r²SCAN+rVV10 relaxation in our DFT code, with the learned potential PET-MAD choosing the steps, 14 runs (144 to 151 atoms): 69 to 966 s each on 16 vCPUs (AMD EPYC, Intel Xeon).", "r²SCAN+rVV10 single point in our DFT code, with a search for lower electronic states, 13 runs (144 to 149 atoms): 153 to 1,023 s each on 16 vCPUs (AMD EPYC, AMD EPYC 9755, AMD EPYC 9R45, Intel Xeon, Intel Xeon 6975P-C).", "search for the step's paths with the learned potential PET-MAD and D3(BJ) (149 atoms): 4,540 s on 16 vCPUs (AMD EPYC).", "r²SCAN+rVV10 relaxation of a molecule in our DFT code, with the learned potential PET-MAD choosing the steps (5 atoms): 15 s on 8 vCPUs (AMD EPYC).", "r²SCAN+rVV10 single point of a molecule in our DFT code, with a search for lower electronic states (5 atoms): 17 s on 8 vCPUs (AMD EPYC).", "r²SCAN+rVV10 search for saddles and their ends in our DFT code, with the learned potential PET-MAD choosing the steps (149 atoms): 4,568 s on 16 vCPUs (Intel Xeon).", "search for the lowest product with the learned potential PET-MAD and D3(BJ) (149 atoms): 500 s on 16 vCPUs (AMD EPYC).", "rev-vdW-DF2 single point in our DFT code, with a search for lower electronic states, 2 runs (144 to 149 atoms): 121 to 373 s each on 16 vCPUs (AMD EPYC, AMD EPYC 9755).", "RPBE single point in our DFT code, with a search for lower electronic states, 2 runs (144 to 149 atoms): 123 to 356 s each on 16 vCPUs (AMD EPYC, AMD EPYC 9755).", "HSE06-D3(BJ) single point in our DFT code, with a search for lower electronic states (149 atoms): 40 s on one H100.", "rev-vdW-DF2 single point of a molecule in our DFT code, with a search for lower electronic states (5 atoms): 19 s on 8 vCPUs (AMD EPYC).", "RPBE single point of a molecule in our DFT code, with a search for lower electronic states (5 atoms): 10 s on 8 vCPUs (AMD EPYC).", "HSE06-D3(BJ) single point of a molecule in our DFT code, with a search for lower electronic states (5 atoms): 18 s on 8 vCPUs (AMD EPYC).", "HSE06-D3(BJ) single point in our DFT code, with a search for lower electronic states (144 atoms): 33 s on one H200.", "rev-vdW-DF2 single points on 3 structures in our DFT code, with a search for lower electronic states (149 atoms): 622 s on 16 vCPUs (AMD EPYC).", "RPBE single points on 3 structures in our DFT code, with a search for lower electronic states (149 atoms): 958 s on 16 vCPUs (Intel Xeon).", "HSE06-D3(BJ) single points on 3 structures in our DFT code, with a search for lower electronic states (149 atoms): 115 s on one H100.", "r²SCAN+rVV10 force constants by finite differences in our DFT code, 4 runs (144 to 149 atoms): 932 to 2,574 s each on 16 vCPUs (AMD EPYC, Intel Xeon).", "r²SCAN+rVV10 force constants by finite differences in our DFT code (5 atoms): 81 s on 8 vCPUs (AMD EPYC)."]}